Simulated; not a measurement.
{"formula": "La2CoPdO6", "space_group": "R-3", "property": "magnetic ground state among collinear orders", "method": {"name": "r²SCAN+U (U = 2.3 eV on Co)", "program": "dft", "known_error": "On oxides and halides with a U in our tests, it told rightly whether a magnet has a net moment or is an antiferromagnet in 158 of 184, missed measured ordered moments by 0.3 μB on average, and gave an order to 10 of 11 that really have none. Its competing phases and elements may have used any of our builds. Put on one zero, their energies agreed within 0.13 meV per atom in nine of ten, but about one magnetic run in fifty ended in another state."}, "notes": ["The moments are spins alone, and a site's is that within a sphere whose radius is about 0.4 of its atom's shortest bond.", "In our tests on oxides, the gap in r²SCAN with a U missed measured ones by 0.5 eV on average, and was about as often too wide as too narrow."], "caution": "Some of these results are doubtful; see the notes after them.", "structure": {"cell": {"a": 5.663, "c": 13.34}, "sites": [["La", "6c", 0, 0, 0.2508], ["Co", "3a", 0, 0, 0], ["Pd", "3b", 0, 0, 0.5], ["O", "18f", -0.0034, 0.4194, 0.7505]], "relaxed_in": "r²SCAN+U (U = 2.3 eV on Co)", "starting_structure": "a calculated one from the Alexandria database"}, "values": {"magnetic_order": "antiferromagnetic", "kind_of_order_is_decided_in_this_method": true, "net_moment_μB_per_formula_unit": 0.0, "site_moments_μB": {"Co": [2.5, -2.5]}, "list_of_orders": [{"order": "the ground state's order (spins opposed in 1/3 of the Co–Co pairs at 5.52 Å)", "energy_meV_per_magnetic_atom": -18.2}, {"order": "spins opposed in all of the Co–Co pairs at 5.52 Å", "energy_meV_per_magnetic_atom": -15.5}, {"order": "spins opposed in 2/3 of the Co–Co pairs at 5.52 Å", "energy_meV_per_magnetic_atom": -2.3}, {"order": "parallel spins", "energy_meV_per_magnetic_atom": 0}]}, "ground_state": {"method": "r²SCAN+U", "program": "dft", "energy_above_hull_meV_per_atom": 0}, "notes_on_the_results": {"notes": ["By their coarse meshes of k-points, the list's energies can be several meV off.", "Spins are opposed in 1/3 of the Co–Co pairs at 5.52 Å and in 2/3 at 5.66 Å. The spins form alternating (101) layers, 4.6 Å apart.", "This is the lowest state found from five collinear starts. The list's distances and energies, per Co, are from rougher runs with fewer k-points, on the structure relaxed from parallel spins. With the full k-points, and relaxed only where that promised a gain, this state lies 17.1 meV per Co below parallel spins. Relaxing this order promised next to no gain, so its structure is the one to which the parallel start relaxed. The list leaves out the state without moments, which lies at +1472.", "The electrons with a U may settle in several states, and this is the lowest that a search found in this cell."]}}